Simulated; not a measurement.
{"formula": "EuSi2", "space_group": "I4_1/amd", "property": "magnetic moments under pressure", "method": {"name": "r²SCAN, from cells of slightly less and more volume with the shape and atoms relaxed, at 0 K", "program": "dft", "known_error": "In our tests of r²SCAN on three strongly magnetic metals, the net moment's fall with pressure was within 12% of the measured one in two of them, but three times too small in YFe₂, and in 29 crystals whose d ln m/d ln V was 1 or more, another meta-GGA found no magnetic order in half, and typically differed by a factor of two in the rest."}, "notes": ["The remaining notes are on the crystal's structure and ground state.", "r²SCAN puts Eu's filled 4f levels too high, which narrows the gap of a compound of divalent Eu or closes it, and its volume can be 5% too small. It also binds trivalent Eu too weakly, by about 0.6 eV for each Eu atom beyond its usual error, in our test against measurement.", "r²SCAN can choose the wrong magnetic order in a metal."], "caution": "The crystal's structure or ground state is in some doubt; see the notes after the results.", "structure": {"origin_choice": 2, "cell": {"a": 4.274, "c": 13.635}, "sites": [["Eu", "4a", 0, 0.75, 0.125], ["Si", "8e", 0, 0.25, 0.2906]], "relaxed_in": "r²SCAN", "starting_structure": "a measured one from the Crystallography Open Database"}, "values": {"log_moment_slope_with_log_volume": 0.04, "hydrostatic_bulk_modulus_GPa": 62.4}, "ground_state": {"method": "r²SCAN", "program": "dft", "energy_above_hull_meV_per_atom": 0, "magnetic_order": "antiferromagnetic"}, "notes_on_the_results": {"notes": ["With 2% less and more volume (steps of 0.02 in ln V), and the shape and atoms relaxed, in the same magnetic order, the pressure changes by +1.29 and −1.21 GPa, which is a bulk modulus of 62.4 GPa. Each 1% of volume changes a by 0.44% and c by 0.13%.", "The integral of the spin density's size, which is 2.35 μB per atom, changes by −0.08% when squeezed and by +0.08% when stretched, so d ln m/d ln V is 0.04.", "The remaining notes are on the crystal's structure and ground state.", "Learned potentials relaxed some other structures of this formula and put them higher, and DFT didn't calculate them, so one may still be lower."]}, "run_times": {"this_property": ["r²SCAN relaxation in a fixed cell, 9 runs (12 atoms, 400 k-points, spin-polarised): from 15 s (1 step) to 46 s (3 steps) on 16 vCPUs (AMD EPYC), summing to 4.5 min."]}}